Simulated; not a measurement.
{"fragment": "POF3", "formula": "POF3", "covered_by": "PF3*, 3 in the cell, or 2.9 a nm²", "face": "Ir(111)", "about": "Part of a network of reactions for the thermal atomic layer deposition of Ir on itself. The slab was cut from the crystal at rev-vdW-DF2's lattice (a = 3.859 Å), and is 11.1 Å thick, with its lowest 67% of atoms held. In rev-vdW-DF2's tests of this slab with Cl, CO and an adatom, a finer k-mesh than the energies' moved an energy of adsorption by up to 0.02 eV (1.0%), a wider cell (where the site was the same) by 0.05 eV (2.3%), and more held layers by 0.06 eV (2.9%), where the percentages are of those energies' mean size.", "method": "Plane-wave PAW DFT in our DFT code. rev-vdW-DF2 made the structures and vibrations, from starts that learned potentials proposed, and r²SCAN+rVV10, optB88-vdW and RPBE are single points on those structures. optB88-vdW is close kin to rev-vdW-DF2, so their agreement shows little. RPBE has no dispersion, so it binds large fragments too weakly, to the slab and to each other. A star marks what is adsorbed. Energies are electronic, with no zero-point energy unless they say so. PET-MAD ran with D3 dispersion. The slab is Ir96, with its lowest 64 atoms held, in a cell of 1.03 nm² by 30 Å, with a dipole correction. Its k-mesh is 2×2 shifted for structures and 3×3 shifted for energies, which are extrapolated from a Gaussian smearing of 0.2 eV. Each energy had a search for lower electronic states. rev-vdW-DF2's also tested for a magnet, and the other methods have spin only where it found one. In a bond or a structure the slab's atoms are marked (s) and the layer's (l), and z is from the slab's highest atom under the layer alone. Atoms count as bonded within 1.22 times the sum of their covalent radii plus 0.1 Å, and hollows of different stacking aren't told apart. Wavenumbers are with the slab held still, so by the reduced mass the stretch of a bond to one of its atoms is too low, by up to about half where that atom is much the lighter. The layer is held still too, so the stretch of a heavy atom's bond to one of its light atoms can be several times too low. The layer's copies are spectators, and whatever the equation names is added to them. Every structure has that same count, which stay whole on the slab but are arranged anew, and its energy is taken against the layer alone, as its own search arranged it, which needn't be the lowest way. What is added can squeeze the spectators into the rest of a small cell, which can cost more than on a wide face at this coverage. Only a metal atom that is added, bare or in a complex, may bond to spectators, and not if one of its ligands is their like. Any other bond to one counts as another species, and so as another step. Whether such a layer would form, or last at a process's temperature, isn't tested here.", "the_layer_alone_in_rev-vdW-DF2": {"copies_by_their_bonds": {"P to 1 Ir": 3}}, "known_errors": ["Against 9 binding energies of H, O and small molecules on Ru, Rh and Ir, derived from measurements, the mean absolute error was 0.33 eV (29% of the mean size) in rev-vdW-DF2, 0.49 (43%) in r²SCAN+rVV10, 0.33 (29%) in optB88-vdW and 0.29 (25%) in RPBE. In rev-vdW-DF2, all of them were too strong. RPBE's error is mostly that of NH₃ and two alkanes, which it binds too weakly or not at all. In rev-vdW-DF2, 7 differences between them of over 0.2 eV (0.61 on average) were 25% off, and 100% had the right sign. So rev-vdW-DF2 missed our pass mark (0.2 eV and 25%, with differences under 50% off and 85% right in sign). Trends between faces are barely tested. No measured case had a halogen, a precursor or a large ligand, or was on Mo or a compound.", "That check is of clean faces. Among spectators only two values were checked, water's binding among O on Ru and CO's barrier to burning among O on Rh (with 0.44 of a layer, against the measured 0.5), and the mean absolute error was 0.18 eV (20% of the mean size) in rev-vdW-DF2, 0.33 (37%) in r²SCAN+rVV10, 0.18 (21%) in optB88-vdW and 0.27 (30%) in RPBE. These are too few for a pass.", "A lower arrangement may exist. A fragment that is no step's reactant has seldom had such a start.", "Of 161 random states and tops on covered faces, a search twice as long from another seed found one lower by over 0.1 eV for 29 (18%), by 1.12 eV at most, and only a higher one for 25. It found one for 1 of the 2 that had none.", "In 14 random cases with no spin in the narrower cells, VASP's r²SCAN+rVV10 gave the saddles' heights over their two ends within 0.008 eV of this program's on average (1.0% of their mean size), and 0.04 eV at worst."], "search": "The learned potential PET-MAD relaxed 56 starts, and then 32 changes to the lowest. Some were set aside, as it broke up (14 starts). Another learned potential relaxed the lowest again. DFT relaxed 5 of the proposed structures.", "reaction": "POF3(g) → POF3*", "its_energy_eV": {"covered": {"rev-vdW-DF2": -0.52, "r²SCAN+rVV10": -0.75, "optB88-vdW": -0.59, "RPBE": 0.61, "range": "1.36 eV, 220% of their mean size (0.23 eV without RPBE)", "signs": "differ, but only by RPBE's"}, "clean": {"rev-vdW-DF2": -0.42, "r²SCAN+rVV10": -0.63, "optB88-vdW": -0.43, "RPBE": 0.57}}, "rise_from_the_clean_face_eV": {"rev-vdW-DF2": -0.1, "r²SCAN+rVV10": -0.11, "optB88-vdW": -0.16, "RPBE": 0.04, "range": "0.20 eV, 195% of their mean size (0.06 eV without RPBE)", "signs": "differ, but only by RPBE's"}, "in_rev-vdW-DF2": {"bonded": "O to 2 Ir; P to 1 Ir", "bonded_on_the_clean_face": "O to 2 Ir; P to 1 Ir", "bonds_to_the_slab_Å": {"O1–Ir(s)": [2.13, 2.14], "P2–Ir(s)": [2.3]}, "own_bonds_Å": {"O1–P2": 1.8, "P2–F3": 1.58, "P2–F4": 1.58, "P2–F5": 1.64}, "bader_charge_e": -0.61, "bader_charges_e": {"O1": -1.02, "P2": 2.77, "F3": -0.79, "F4": -0.79, "F5": -0.79}, "work_function_eV": {"the_layer_alone": 5.55, "with_it": 5.85}, "wavenumbers_cm-1": "56 93 98 187 189 192 301 403 432 444 503 558 672 794 839", "to_the_nearest_spectators_Å": ["F3–F(l) 3.02", "O1–P(l) 3.78", "O1–P(l) 3.80"], "structure_Å": "O1 0.00 0.00 1.47; P2 1.48 0.83 2.07; F3 0.52 1.75 2.94; F4 1.77 -0.46 2.93; F5 2.79 1.57 2.71; Ir(s) -0.75 1.11 -0.19; Ir(s) 0.59 -1.22 -0.19; Ir(s) 2.02 1.15 -0.14; F(l) -0.65 4.52 2.94; P(l) -3.53 1.16 2.15; P(l) -0.75 -3.66 2.15"}, "run_times": ["a search for a fragment's layers with the learned potential PET-MAD (128 atoms): 2,328 s on 16 vCPUs (AMD EPYC).", "anneals by molecular dynamics, and relaxations with a learned potential, and not DFT (108 atoms): 124 s on one shared H100.", "relaxations with a learned potential, and not DFT, 2 runs (108 to 113 atoms): 2 s each on one shared H100.", "rev-vdW-DF2 relaxation of a slab in our DFT code, 10 runs (108 to 113 atoms): 72 to 459 s each on 16 vCPUs (AMD EPYC).", "rev-vdW-DF2 single point on a slab in our DFT code, with a search for lower electronic states, 4 runs (108 to 113 atoms): 66 to 738 s each on 16 vCPUs (AMD EPYC, Intel Xeon).", "a search for a fragment's poses with the learned potential PET-MAD (101 atoms): 1,012 s on 16 vCPUs (AMD EPYC).", "a search for a fragment's poses among spectators with the learned potential PET-MAD (113 atoms): 599 s on 16 vCPUs (AMD EPYC).", "r²SCAN+rVV10 single point on a slab in our DFT code, with a search for lower electronic states, 2 runs (108 to 113 atoms): 377 to 663 s each on 16 vCPUs (Intel Xeon).", "optB88-vdW single point on a slab in our DFT code, with a search for lower electronic states, 2 runs (108 to 113 atoms): 107 to 170 s each on 16 vCPUs (AMD EPYC, Intel Xeon).", "RPBE single point on a slab in our DFT code, with a search for lower electronic states, 2 runs (108 to 113 atoms): 60 to 92 s each on 16 vCPUs (AMD EPYC, Intel Xeon).", "rev-vdW-DF2 force constants of an adsorbate by finite differences in our DFT code (113 atoms): 1,234 s on 16 vCPUs (Intel Xeon)."]}